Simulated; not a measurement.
{"formula": "Ba2BiInO6", "space_group": "Fm-3m", "property": "relaxed structure and formation energy", "method": {"name": "r²SCAN", "program": "dft", "known_error": "On oxides and halides in our tests, it missed measured formation enthalpies by 0.07 eV per atom and volumes by 1% on average. Its competing phases and elements may have used one too. Put on one zero, their energies agreed within 0.13 meV per atom in nine of ten, but about one magnetic run in fifty ended in another state."}, "notes": ["A learned potential took the relaxation's first steps, and DFT finished it. No distortion of lower symmetry was looked for, except any that an order of spins or orbitals brings, so the crystal may be unstable against one.", "The values with spin–orbit coupling rest on a further run, with no atom moved. All the others leave it out. In our tests on four compounds of Pb, formation energies lay 0.12 eV per atom below measured enthalpies on average without the coupling, and 0.03 below with it.", "The hull is built from a list of measured and predicted phases of these elements, in the same method. Most of those were relaxed by a learned potential and then loosely by DFT, which in a few left the potential's cell as it was.", "Without spin–orbit coupling, which lowers free atoms of Tl, Pb, Bi and Po, the cohesive energy is too high.", "The formation energy is relative to bcc Ba, rhombohedral Bi, tetragonal In and O₂ molecules.", "The relaxed crystal is itself among the listed phases, one from the Materials Project.", "Its two gaps alone don't show whether spin–orbit coupling has inverted the bands.", "The gap of an oxide of Zn, Cd, In or tetravalent Sn in r²SCAN is often half the real one."], "caution": "Some of these results are doubtful; see the notes after them.", "structure": {"cell": {"a": 8.463}, "sites": [["Ba", "8c", 0.25, 0.25, 0.25], ["Bi", "4a", 0, 0, 0], ["In", "4b", 0.5, 0.5, 0.5], ["O", "24e", 0.247, 0, 0]], "relaxed_in": "r²SCAN", "before_relaxation": {"source": "a calculated one from the Materials Cloud three-dimensional crystals database, as copied in the data set Massive Atomic Diversity", "space_group": "Fm-3m", "cell": {"a": 8.453}, "sites": [["Ba", "8c", 0.25, 0.25, 0.25], ["Bi", "4a", 0, 0, 0], ["In", "4b", 0.5, 0.5, 0.5], ["O", "24e", 0.2476, 0, 0]]}}, "values": {"formation_energy_eV_per_atom": -2.136, "energy_above_hull_meV_per_atom": 0, "cohesive_energy_eV_per_atom": 4.72, "band_gap_eV": 0.08, "gap_is_direct": true, "least_direct_gap_eV": 0.08, "density_g_per_cm3": 7.61, "volume_Å3_per_atom": 15.16, "magnetic_order": "none", "formation_energy_with_spin_orbit_eV_per_atom": -2.088, "band_gap_with_spin_orbit_eV": 0.11, "least_direct_gap_with_spin_orbit_eV": 0.11, "dimensions_of_bonding": 3, "is_polar": false, "nearest_neighbours_Å": {"Bi–O": 2.09, "In–O": 2.14, "Ba–O": 2.99}, "neighbours": {"Ba": "12 O at 2.99 Å [BaO₁₂ cuboctahedron]", "Bi": "6 O at 2.09 Å [BiO₆ octahedron]", "In": "6 O at 2.14 Å [InO₆ octahedron]", "O": "1 Bi at 2.09 Å, 1 In at 2.14 Å (Bi–O–In 180°) and 4 Ba at 2.99 Å"}, "shortest_distances_of_other_pairs_Å": {"Ba–Bi": 3.66, "Ba–In": 3.66}, "lowest_mixture_of_other_formulas": [{"formula": "Ba3Bi2InO9", "space_group": "P-3m1", "share_of_atoms": 0.667, "formation_energy_eV_per_atom": -2.09, "structure_is_from": "Alexandria"}, {"formula": "Ba4BiInO8", "space_group": "Cmmm", "share_of_atoms": 0.156, "formation_energy_eV_per_atom": -2.369, "structure_is_by_analogy": true}, {"formula": "In2O3", "space_group": "Ia-3", "share_of_atoms": 0.111, "formation_energy_eV_per_atom": -1.851, "structure_is_from": "the Materials Project"}, {"formula": "BaO2", "space_group": "I4/mmm", "share_of_atoms": 0.067, "formation_energy_eV_per_atom": -2.087, "structure_is_from": "the Materials Project"}], "energy_above_that_mixture_meV_per_atom": -29}, "notes_on_the_results": {"notes": ["With a gap as narrow as this crystal's, r²SCAN can put the wrong valley lowest, as it does in Ge.", "Through its 12 O, Ba shares faces with 6 Ba, 4 Bi and 4 In, and corners with 12 Ba. Through its 6 O, Bi shares faces with 8 Ba, and corners with 6 In. Through its 6 O, In shares faces with 8 Ba, and corners with 6 Bi.", "Another structure of this formula, one from the Materials Project in space group Pn-3, lies 1 meV per atom below the crystal, which counts as a tie, and has nearly the same volume.", "No moments survive from a start with parallel spins.", "The band gap is direct, at Γ."]}, "run_times": {"relaxation_and_ground_state": ["r²SCAN single point, 5 runs (10 atoms): from 6 s (5×5×5 k-mesh, light settings) to 16 s (9×9×9 k-mesh) on 4 vCPUs (AMD EPYC), summing to 49 s.", "r²SCAN relaxation (10 atoms, 7×7×7 k-mesh, 4 steps): 15 s on 4 vCPUs (AMD EPYC).", "r²SCAN single point with band energies, 2 runs (10 atoms, 7×7×7 k-mesh): 11 s (bands at 68 k-points) and 11 s (bands at 2 k-points) on 4 vCPUs (AMD EPYC).", "r²SCAN+SOC single point with band energies, 2 runs (10 atoms, 6×6×6 k-mesh): 7 s (bands at 6 k-points) and 8 s (with a search for the band edges over many further k-points) on 16 vCPUs.", "Together these used 9.7 vCPU-minutes."]}}